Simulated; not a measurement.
{"formula": "K2TiF5", "space_group": "Pnma", "property": "Bader charges", "method": {"name": "r²SCAN+U (U = 1.4 eV on Ti), with Bader's analysis of the density", "program": "our DFT code", "known_error": "In our tests on over 100 crystals, our DFT code's and VASP's mean charges of an element differed by 0.01 e in the median, and by about 0.3 e at most, in perchlorates, where our DFT code's match a calculation with all the electrons."}, "notes": ["A Bader charge is not an oxidation state: in a salt it's usually smaller, and in an alloy it also counts how the atoms share the space.", "Our own script averages the atoms' charges, and gives any maximum of the density on a bond between two like atoms of a non-metal or metalloid to those atoms.", "The remaining notes are on the crystal's structure and ground state.", "In our tests on five chlorides and bromides, the gap in r²SCAN with a U was up to 1.5 eV too narrow. We have tested no fluoride, whose gap may be several eV too narrow.", "r²SCAN+U can choose the wrong magnetic order, or give one to a crystal that really has none.", "A U can give moments to a compound with one d electron that really has none, as it does the metal SrVO₃, and VO₂, whose ions really pair."], "caution": "The crystal's structure or ground state is in some doubt; see the notes after the results.", "values": {"mean_charges_e": {"K": 0.9, "Ti": 2.19, "F": -0.8}, "mean_basin_volumes_Å3": {"K": 18.7, "Ti": 8.1, "F": 15.2}}, "structure": {"cell": {"a": 5.969, "b": 7.561, "c": 10.755}, "sites": [["K", "4c", 0.0146, 0.25, 0.3598], ["K", "4c", 0.418, 0.25, 0.7963], ["Ti", "4a", 0, 0, 0], ["F", "4c", 0.1253, 0.25, 0.9893], ["F", "8d", 0.1239, 0.5285, 0.8283], ["F", "8d", 0.2175, 0.0668, 0.5692]], "relaxed_in": "r²SCAN+U (U = 1.4 eV on Ti)", "starting_structure": "a calculated one from the Materials Project"}, "ground_state": {"method": "r²SCAN+U", "program": "our DFT code", "energy_above_hull_meV_per_atom": 10, "magnetic_order": "ferromagnetic", "kind_of_order_is_decided_in_this_method": false}, "notes_on_the_results": {"notes": ["The remaining notes are on the crystal's structure and ground state.", "The magnetic order is undecided, since the lowest states are too close to rank with confidence."]}, "run_times": {"this_property": ["Our DFT code, r²SCAN+U single point with Bader charges (32 atoms, 80 k-points, spin-polarised): 47 s on 16 vCPUs (AMD EPYC)."]}}